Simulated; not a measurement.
{"material": "amorphous SiO₂/largely crystalline HfO₂ with an oxide layer of 75% Hg and 25% Ta", "family": "dipole layers between amorphous silica and largely crystalline hafnia", "design": {"dopant": "Hg", "codopant": "Ta", "share": 25}, "added_cations_1e14_per_cm2": {"Hg": 5.44, "Ta": 1.81}, "method": "Learned potentials made this structure. NEP89 quenched the two films, and PET-MAD relaxed them, and then, with every mass set to 25 u, melted the middle of the stack at 5000 K, held it at 3200 K for 4.5 ps, cooled it to 1400 K in 9 ps and then to 100 K, and relaxed it. r²SCAN at 500 eV (PAW, Γ point, dipole correction) then relaxed it for up to 12 steps, towards 0.12 eV/Å. Atoms tagged 0 stayed where the potentials put them, and those tagged 2 moved as one body. The undoped stacks' and crystalline oxides' values were calculated beforehand in the DFT code, with the same PAW files. A threshold shift is the vacuum step of a blank, which is the same stack with a layer of HfO₂, less this stack's.", "check_against_measurements": "This method missed its check: for six elements, differences between mean shifts were 0.32 V off, where 0.25 was allowed and predicting no change gives 0.44. That supports a large change's direction, and not its size. The other quantities are unchecked. No measured shift was compared for Hg.", "limits": "There is no silicon channel, gate metal or fixed charge, and the layer was put at the interface by hand. The potentials have no explicit long-range electrostatics. PET-MAD's energies favour large dipoles more than r²SCAN's do, so it probably exaggerates differences between layers. The slab's free faces can set its gap. The melt's height is fixed by an assumed volume for each oxide, which the added thickness mostly repeats.", "note": "This is one small glass. Its step scatters from glass to glass by 0.6 to 1.2 V, depending on the layer, so only the mean of many is a prediction. A state's shares are as the DFT code divides it among the atoms, and another division would give other shares.", "zero_of_the_shifts": "The blank only adds HfO₂ to HfO₂, which should shift nothing, yet its vacuum step lies 0.26 ± 0.05 V from that of the stack with no layer, for an unknown cause. So the zero of these shifts is unsure by about that much, and those from the blank were mostly more negative than the measured ones.", "r2SCAN": {"vacuum_step_hafnia_less_silica_eV": -0.438, "slab_gap_eV": 1.861, "highest_filled_state_shares": {"O": 0.95, "Si": 0.0, "Hf": 0.05, "Ta": 0.0, "Hg": 0.0}, "lowest_empty_state_shares": {"O": 0.49, "Si": 0.0, "Hf": 0.04, "Ta": 0.0, "Hg": 0.47}, "threshold_shift_V": -1.424, "largest_force_left_eV_per_angstrom": 0.072, "dopants": {"Hg": {"effective_coordination_number": 2.08, "oxygen_bond_angstrom": 2.022, "share_of_its_oxygens_on_Si": 0.4, "share_of_its_oxygens_on_Hf": 0.5}, "Ta": {"effective_coordination_number": 4.41, "oxygen_bond_angstrom": 1.888, "share_of_its_oxygens_on_Si": 0.0, "share_of_its_oxygens_on_Hf": 1.0}}, "Si_O_Si_bridges": 45, "oxygens_on_one_Si": 6, "O_O_bonds": 0}, "structure_from_the_learned_potentials": {"cell_angstrom": [10.5, 10.5, 29.0], "elements": "O O O O Si O Si O O O O O Si O O Si Si Si O Si Si O O O Si O Si O O Si O O O Si O O O O O Si Si O O Si O O O O O Si Si O O O O O O Si Si O Si O O O Si Si O O Si O O Si O Hf Hf O O O O O O O O O O O O Hf O O Hf Hf O O O Hf Hf O O Hf O Hf Hf O Hf Hf Hf Hf O O Hf O Hf O O O O O O O O O O Hf O O O O Hf Hf Hf Hf O O O O Hf O Hf O O Hf O O O Ta O Hg O Hg O O Hg O Ta Hg O Hg Hg O O O O", "tags": "0100111100100001010001101111000100100000111011001000101111110001101011012121122222111221122212221112111211211122221211112111212221121222222121111111111111111111111", "positions_angstrom": [[7.958, 3.794, 7.505], [6.221, 8.55, 9.877], [5.118, 6.359, 5.205], [9.864, 5.05, 5.954], [2.828, 9.832, 9.365], [0.737, 2.894, 9.614], [3.402, 4.366, 10.801], [6.463, 10.14, 11.948], [9.252, 0.925, 7.656], [0.346, 1.408, 5.524], [4.657, 3.56, 11.439], [6.62, 9.999, 7.519], [1.799, 3.466, 8.468], [5.679, 4.941, 7.294], [5.818, 0.955, 5.346], [1.198, 8.219, 11.379], [1.825, 1.175, 6.201], [6.102, 8.629, 11.491], [1.164, 7.209, 6.412], [4.845, 2.131, 5.897], [5.746, 4.946, 5.661], [6.448, 3.595, 9.553], [6.869, 2.274, 11.774], [1.703, 10.051, 6.207], [0.942, 1.408, 10.265], [4.622, 8.196, 11.986], [7.938, 6.243, 11.613], [6.928, 4.961, 11.694], [5.318, 7.782, 7.535], [0.31, 5.913, 6.986], [3.46, 8.271, 5.86], [2.175, 4.086, 11.812], [8.858, 8.914, 8.686], [5.643, 9.071, 8.468], [3.799, 5.955, 10.745], [2.117, 8.838, 8.285], [7.311, 4.863, 5.196], [4.976, 3.59, 5.145], [1.847, 2.175, 7.489], [2.095, 8.552, 6.687], [9.459, 7.49, 9.269], [0.109, 8.861, 12.358], [7.824, 0.594, 9.911], [9.296, 1.217, 6.027], [9.196, 5.968, 12.564], [3.145, 3.87, 9.265], [4.357, 10.012, 8.786], [9.771, 6.56, 8.011], [8.352, 6.646, 10.102], [6.4, 3.652, 7.978], [5.002, 7.804, 5.935], [8.697, 2.614, 5.451], [0.324, 7.569, 10.165], [8.28, 0.032, 5.478], [10.389, 0.256, 9.824], [8.848, 0.746, 12.361], [8.515, 8.854, 17.354], [9.03, 0.025, 8.972], [7.498, 0.813, 11.49], [2.396, 9.123, 10.76], [6.719, 10.214, 5.882], [3.318, 1.574, 5.623], [5.481, 2.404, 7.407], [0.826, 1.52, 11.879], [10.157, 1.446, 13.023], [8.514, 4.124, 6.009], [2.368, 0.855, 9.697], [6.064, 8.851, 5.257], [6.233, 3.61, 11.132], [7.117, 7.549, 12.181], [1.253, 4.799, 7.718], [3.714, 6.841, 12.116], [6.321, 2.388, 22.032], [8.707, 6.83, 16.924], [7.786, 2.386, 23.424], [7.677, 8.48, 19.928], [7.698, 3.191, 19.041], [1.068, 5.888, 22.035], [1.068, 9.393, 22.031], [1.07, 2.391, 22.041], [9.044, 9.401, 21.834], [3.832, 7.642, 23.79], [5.934, 3.453, 17.183], [0.012, 7.77, 20.173], [3.191, 6.741, 16.14], [6.638, 4.134, 23.854], [3.795, 9.402, 21.835], [9.277, 9.553, 19.281], [2.492, 0.418, 20.051], [3.83, 4.14, 23.801], [5.208, 7.636, 22.325], [7.79, 5.885, 23.423], [5.875, 8.982, 17.972], [1.393, 7.641, 23.843], [9.046, 2.389, 21.842], [5.202, 0.638, 22.324], [2.571, 2.292, 19.566], [5.023, 6.257, 18.031], [6.874, 7.298, 16.011], [10.452, 0.641, 22.326], [5.654, 0.51, 20.103], [1.243, 6.696, 15.767], [6.966, 9.5, 16.138], [6.643, 7.636, 23.85], [0.648, 5.895, 19.514], [1.853, 9.145, 19.555], [7.79, 9.39, 23.42], [9.537, 2.328, 19.622], [10.27, 0.558, 20.298], [2.347, 7.087, 19.571], [2.54, 5.888, 23.42], [6.317, 9.388, 22.035], [2.539, 2.39, 23.429], [9.078, 4.14, 23.797], [10.248, 4.214, 20.216], [1.386, 0.638, 23.853], [9.831, 7.265, 15.212], [0.294, 6.239, 17.528], [4.987, 7.654, 20.26], [5.401, 4.442, 20.022], [9.077, 0.638, 23.799], [6.455, 0.838, 16.724], [0.788, 2.351, 18.647], [3.92, 5.8, 19.736], [6.635, 0.638, 23.849], [4.234, 5.944, 13.354], [3.828, 0.641, 23.797], [1.39, 4.142, 23.855], [10.455, 7.641, 22.322], [6.277, 1.75, 18.469], [9.983, 9.068, 14.206], [10.454, 4.138, 22.329], [8.143, 6.169, 18.701], [9.045, 5.891, 21.838], [9.082, 7.642, 23.791], [3.798, 5.886, 21.838], [2.539, 9.393, 23.419], [3.795, 2.393, 21.843], [5.202, 4.135, 22.329], [2.382, 4.526, 19.553], [6.319, 5.884, 22.038], [6.72, 4.854, 18.415], [0.493, 9.473, 18.255], [8.113, 9.55, 14.564], [4.938, 8.992, 15.589], [6.03, 9.148, 19.808], [3.394, 1.705, 14.545], [0.376, 4.983, 12.038], [8.16, 0.734, 18.916], [2.55, 10.347, 14.997], [8.096, 4.918, 16.461], [9.901, 2.973, 13.498], [4.653, 2.532, 15.952], [1.384, 8.685, 15.108], [4.368, 7.904, 17.037], [5.739, 6.552, 14.519], [0.124, 0.515, 14.256], [8.913, 3.876, 14.997], [2.205, 3.415, 14.44], [3.195, 8.942, 17.961], [1.132, 5.078, 14.69], [2.109, 7.185, 12.289], [4.146, 2.056, 18.449]]}, "structure_after_r2SCAN": {"cell_angstrom": [10.5, 10.5, 29.0], "elements": "O O O O Si O Si O O O O O Si O O Si Si Si O Si Si O O O Si O Si O O Si O O O Si O O O O O Si Si O O Si O O O O O Si Si O O O O O O Si Si O Si O O O Si Si O O Si O O Si O Hf Hf O O O O O O O O O O O O Hf O O Hf Hf O O O Hf Hf O O Hf O Hf Hf O Hf Hf Hf Hf O O Hf O Hf O O O O O O O O O O Hf O O O O Hf Hf Hf Hf O O O O Hf O Hf O O Hf O O O Ta O Hg O Hg O O Hg O Ta Hg O Hg Hg O O O O", "tags": "0100111100100001010001101111000100100000111011001000101111110001101011012121122222111221122212221112111211211122221211112111212221121222222121111111111111111111111", "positions_angstrom": [[7.958, 3.794, 7.505], [6.24, 8.567, 9.871], [5.118, 6.359, 5.205], [9.864, 5.05, 5.954], [2.83, 9.839, 9.362], [0.731, 2.892, 9.598], [3.419, 4.383, 10.811], [6.518, 10.143, 11.954], [9.252, 0.925, 7.656], [0.346, 1.408, 5.524], [4.665, 3.557, 11.442], [6.62, 9.999, 7.519], [1.799, 3.466, 8.468], [5.679, 4.941, 7.294], [5.818, 0.955, 5.346], [1.224, 8.228, 11.389], [1.825, 1.175, 6.201], [6.132, 8.642, 11.488], [1.164, 7.209, 6.412], [4.845, 2.131, 5.897], [5.746, 4.946, 5.661], [6.44, 3.603, 9.549], [6.888, 2.279, 11.765], [1.703, 10.051, 6.207], [0.957, 1.41, 10.252], [4.643, 8.232, 11.969], [7.95, 6.237, 11.619], [6.941, 4.959, 11.688], [5.318, 7.782, 7.535], [0.31, 5.913, 6.986], [3.46, 8.271, 5.86], [2.194, 4.136, 11.822], [8.858, 8.914, 8.686], [5.643, 9.071, 8.468], [3.857, 5.962, 10.76], [2.117, 8.838, 8.285], [7.311, 4.863, 5.196], [4.976, 3.59, 5.145], [1.847, 2.175, 7.489], [2.095, 8.552, 6.687], [9.468, 7.491, 9.277], [0.166, 8.877, 12.396], [7.851, 0.606, 9.914], [9.296, 1.217, 6.027], [9.199, 5.955, 12.579], [3.137, 3.881, 9.277], [4.357, 10.012, 8.786], [9.771, 6.56, 8.011], [8.373, 6.637, 10.109], [6.4, 3.652, 7.978], [5.002, 7.804, 5.935], [8.697, 2.614, 5.451], [0.328, 7.587, 10.181], [8.28, 0.032, 5.478], [10.414, 0.25, 9.809], [8.9, 0.786, 12.349], [8.688, 8.923, 17.325], [9.044, 0.023, 8.976], [7.539, 0.827, 11.498], [2.401, 9.146, 10.758], [6.719, 10.214, 5.882], [3.318, 1.574, 5.623], [5.481, 2.404, 7.407], [0.875, 1.528, 11.86], [10.211, 1.491, 13.008], [8.514, 4.124, 6.009], [2.382, 0.868, 9.673], [6.064, 8.851, 5.257], [6.241, 3.611, 11.132], [7.133, 7.55, 12.169], [1.253, 4.799, 7.718], [3.765, 6.861, 12.124], [6.507, 2.432, 22.061], [8.841, 6.888, 16.923], [7.972, 2.43, 23.454], [7.898, 8.56, 19.935], [7.884, 3.26, 19.076], [1.254, 5.932, 22.064], [1.255, 9.437, 22.061], [1.257, 2.436, 22.071], [9.23, 9.446, 21.863], [4.018, 7.686, 23.82], [6.128, 3.502, 17.221], [0.191, 7.835, 20.192], [3.317, 6.83, 16.188], [6.824, 4.178, 23.883], [3.982, 9.447, 21.864], [9.477, 9.623, 19.252], [2.685, 0.484, 20.112], [4.017, 4.184, 23.831], [5.394, 7.681, 22.354], [7.977, 5.929, 23.453], [6.067, 8.99, 18.009], [1.58, 7.685, 23.873], [9.233, 2.433, 21.872], [5.388, 0.683, 22.353], [2.762, 2.347, 19.614], [5.17, 6.303, 18.054], [7.002, 7.343, 16.013], [10.638, 0.685, 22.356], [5.866, 0.561, 20.116], [1.377, 6.796, 15.819], [7.089, 9.564, 16.163], [6.83, 7.68, 23.879], [0.836, 5.955, 19.561], [2.025, 9.212, 19.63], [7.977, 9.434, 23.45], [9.732, 2.386, 19.652], [10.451, 0.596, 20.317], [2.534, 7.15, 19.63], [2.727, 5.932, 23.45], [6.504, 9.432, 22.064], [2.725, 2.434, 23.458], [9.264, 4.184, 23.827], [10.438, 4.271, 20.24], [1.573, 0.682, 23.882], [9.969, 7.315, 15.204], [0.447, 6.325, 17.563], [5.204, 7.686, 20.288], [5.577, 4.492, 20.057], [9.264, 0.682, 23.828], [6.606, 0.892, 16.756], [0.982, 2.401, 18.687], [4.09, 5.855, 19.779], [6.821, 0.683, 23.879], [4.3, 6.007, 13.383], [4.015, 0.685, 23.827], [1.576, 4.186, 23.885], [10.642, 7.685, 22.351], [6.484, 1.797, 18.51], [10.081, 9.137, 14.254], [10.641, 4.182, 22.359], [8.279, 6.249, 18.694], [9.231, 5.935, 21.867], [9.269, 7.686, 23.82], [3.984, 5.93, 21.867], [2.726, 9.437, 23.448], [3.982, 2.437, 21.872], [5.389, 4.179, 22.358], [2.564, 4.583, 19.58], [6.506, 5.928, 22.068], [6.878, 4.908, 18.468], [0.711, 9.518, 18.269], [8.214, 9.621, 14.567], [5.065, 9.053, 15.639], [6.239, 9.192, 19.85], [3.435, 1.826, 14.718], [0.408, 5.021, 12.078], [8.371, 0.808, 18.886], [2.602, 10.48, 15.139], [8.27, 4.975, 16.453], [9.94, 3.029, 13.435], [4.758, 2.627, 16.063], [1.487, 8.794, 15.17], [4.522, 7.973, 17.103], [5.802, 6.611, 14.566], [0.202, 0.599, 14.256], [9.012, 3.948, 14.955], [2.278, 3.517, 14.569], [3.396, 9.032, 18.057], [1.225, 5.184, 14.692], [2.156, 7.197, 12.277], [4.322, 2.117, 18.476]]}, "run_times": ["melt and quench of 2 cells with the learned potential PET-MAD, 64 runs (163 atoms): 2,090 to 4,747 s each on 4 vCPUs (AMD EPYC, Intel Xeon).", "r²SCAN relaxation, 121 runs (163 atoms): 178 to 1,068 s each on 16 vCPUs (AMD EPYC, Intel Xeon).", "HSE06 single point, 3 runs (163 atoms): 569 to 988 s each on 16 vCPUs (AMD EPYC, Intel Xeon)."]}